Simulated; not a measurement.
{"formula": "YIn3Br6", "space_group": "P2_1/c", "property": "electric field gradients and quadrupole couplings", "method": {"name": "r²SCAN+rVV10", "program": "dft", "known_error": "In our tests on 74 crystals, 83 quadrupole couplings of various elements lay typically 10% from the measured ones, and within 25% four times in five, though small ones can be far off."}, "notes": ["The gradients are for atoms at rest. Vzz is the tensor's principal value of largest size. A coupling is the size of eQVzz/h, for the isotope's tabulated quadrupole moment Q (Stone, IAEA, INDC(NDS)-0833, 2021). A site's number counts its element's sites in the structure's order.", "Spin–orbit coupling is left out, which can move the gradients at and beside In. In our tests it moved some heavy elements' by next to nothing, and Bi's in Bi₂Se₃ by over half.", "The remaining notes are on the crystal's structure and ground state.", "The gap of a halide in r²SCAN+rVV10 is typically 25 to 35% too narrow, by our tests."], "caution": "Some of these results are doubtful; see the notes after them.", "values": {"sites": {"Y": {"Vzz_1e21_V_per_m2": -0.92, "asymmetry": 0.89}, "In1": {"Vzz_1e21_V_per_m2": 2.6, "asymmetry": 0.6, "isotope": "115In", "quadrupole_coupling_size_MHz": 48.4, "highest_NQR_line_MHz": 7.84}, "In2": {"Vzz_1e21_V_per_m2": -1.48, "asymmetry": 0.9, "isotope": "115In", "quadrupole_coupling_size_MHz": 27.6, "highest_NQR_line_MHz": 4.28}, "Br1": {"Vzz_1e21_V_per_m2": -8.14, "asymmetry": 0.22, "Vzz_axis": "at 78° to its shortest bond (to Y)", "isotope": "79Br", "quadrupole_coupling_size_MHz": 60.8, "highest_NQR_line_MHz": 30.6}, "Br2": {"Vzz_1e21_V_per_m2": 9.75, "asymmetry": 0.47, "Vzz_axis": "towards a neighbouring Y", "isotope": "79Br", "quadrupole_coupling_size_MHz": 72.8, "highest_NQR_line_MHz": 37.7}, "Br3": {"Vzz_1e21_V_per_m2": 5.87, "asymmetry": 0.71, "Vzz_axis": "at 23° to its shortest bond (to Y)", "isotope": "79Br", "quadrupole_coupling_size_MHz": 43.9, "highest_NQR_line_MHz": 23.7}}}, "structure": {"cell": {"a": 7.279, "b": 8.685, "c": 12.313, "beta": 119.36}, "sites": [["Y", "2a", 0, 0, 0], ["In", "2d", 0.5, 0, 0.5], ["In", "4e", 0.3087, 0.0927, 0.761], ["Br", "4e", 0.0798, 0.069, 0.2408], ["Br", "4e", 0.2232, 0.7243, 0.0791], ["Br", "4e", 0.3663, 0.1559, 0.0431]], "relaxed_in": "r²SCAN+rVV10", "starting_structure": "a calculated one from the Open Quantum Materials Database"}, "ground_state": {"method": "r²SCAN+rVV10", "program": "dft", "energy_above_hull_meV_per_atom": 32, "magnetic_order": "none"}, "notes_on_the_results": {"notes": ["By Löwdin's projections, Br1's p orbital along the axis of Vzz holds 1.85 electrons, and the two across it 1.76 each on average; Br2's p orbital along the axis of Vzz holds 1.74 electrons, and the two across it 1.84 each on average; Br3's p orbital along the axis of Vzz holds 1.75 electrons, and the two across it 1.80 each on average. These counts move charge from anions to cations, so they compare only between sites with like neighbours, and to about 0.03 electron. In our tests an imbalance of under 0.2 electron followed the gradient poorly.", "Where the asymmetry is near 1, Vzz's sign and axis say little."]}, "run_times": {"this_property": ["r²SCAN+rVV10 single point with electric field gradients (20 atoms, 60 k-points): 23 s on 16 vCPUs (Intel Xeon).", "r²SCAN+rVV10 single point (20 atoms, 60 k-points): 17 s on 16 vCPUs (Intel Xeon).", "Together these used 11 vCPU-minutes."]}}